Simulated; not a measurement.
{"formula": "C7H9NO2", "space_group": "P-1", "property": "electric field gradients and quadrupole couplings", "method": {"name": "r²SCAN+rVV10", "program": "dft", "known_error": "In our tests on 74 crystals, 83 quadrupole couplings of various elements lay typically 10% from the measured ones, and within 25% four times in five, though small ones can be far off."}, "notes": ["The gradients are for atoms at rest. Vzz is the tensor's principal value of largest size. A coupling is the size of eQVzz/h, for the isotope's tabulated quadrupole moment Q (Stone, IAEA, INDC(NDS)-0833, 2021). A site's number counts its element's sites in the structure's order.", "Our tests had no ²H, and no ¹⁴N in a molecule. Where water or a CH₃, NH₃ or NH₄ group turns, a measured coupling is an average, and can be far smaller.", "The remaining notes are on the crystal's structure and ground state.", "In a crystal of molecules, the gap in r²SCAN+rVV10 was typically 35 to 45% narrower than by G₀W₀ in our tests."], "caution": "Some of these results are doubtful; see the notes after them.", "values": {"sites": {"C1": {"Vzz_1e21_V_per_m2": 3.63, "asymmetry": 0.37}, "C2": {"Vzz_1e21_V_per_m2": 3.03, "asymmetry": 0.68}, "C3": {"Vzz_1e21_V_per_m2": 2.88, "asymmetry": 0.09}, "C4": {"Vzz_1e21_V_per_m2": 3.15, "asymmetry": 0.34}, "C5": {"Vzz_1e21_V_per_m2": 2.83, "asymmetry": 0.06}, "C6": {"Vzz_1e21_V_per_m2": 4.02, "asymmetry": 0.02}, "C7": {"Vzz_1e21_V_per_m2": 3.21, "asymmetry": 0.58}, "H1": {"Vzz_1e21_V_per_m2": 2.64, "asymmetry": 0.06, "isotope": "2H", "quadrupole_coupling_size_MHz": 0.183, "highest_NQR_line_MHz": 0.14}, "H2": {"Vzz_1e21_V_per_m2": 2.68, "asymmetry": 0.05, "isotope": "2H", "quadrupole_coupling_size_MHz": 0.185, "highest_NQR_line_MHz": 0.141}, "H3": {"Vzz_1e21_V_per_m2": 3.3, "asymmetry": 0.15, "isotope": "2H", "quadrupole_coupling_size_MHz": 0.228, "highest_NQR_line_MHz": 0.18}, "H4": {"Vzz_1e21_V_per_m2": 2.49, "asymmetry": 0.19, "isotope": "2H", "quadrupole_coupling_size_MHz": 0.172, "highest_NQR_line_MHz": 0.137}, "H5": {"Vzz_1e21_V_per_m2": 2.87, "asymmetry": 0.04, "isotope": "2H", "quadrupole_coupling_size_MHz": 0.198, "highest_NQR_line_MHz": 0.151}, "H6": {"Vzz_1e21_V_per_m2": 2.74, "asymmetry": 0.04, "isotope": "2H", "quadrupole_coupling_size_MHz": 0.189, "highest_NQR_line_MHz": 0.144}, "H7": {"Vzz_1e21_V_per_m2": 2.73, "asymmetry": 0.07, "isotope": "2H", "quadrupole_coupling_size_MHz": 0.189, "highest_NQR_line_MHz": 0.145}, "H8": {"Vzz_1e21_V_per_m2": 2.59, "asymmetry": 0.07, "isotope": "2H", "quadrupole_coupling_size_MHz": 0.179, "highest_NQR_line_MHz": 0.138}, "H9": {"Vzz_1e21_V_per_m2": 2.67, "asymmetry": 0.07, "isotope": "2H", "quadrupole_coupling_size_MHz": 0.184, "highest_NQR_line_MHz": 0.141}, "O1": {"Vzz_1e21_V_per_m2": 15.7, "asymmetry": 0.95, "isotope": "17O", "quadrupole_coupling_size_MHz": 9.72, "highest_NQR_line_MHz": 2.59}, "O2": {"Vzz_1e21_V_per_m2": 16.4, "asymmetry": 0.99, "isotope": "17O", "quadrupole_coupling_size_MHz": 10.2, "highest_NQR_line_MHz": 2.69}, "N": {"Vzz_1e21_V_per_m2": -7.88, "asymmetry": 0.12, "Vzz_axis": "at 60° to its shortest bond (to C)", "isotope": "14N", "quadrupole_coupling_size_MHz": 3.9, "highest_NQR_line_MHz": 3.04}}}, "structure": {"cell": {"a": 6.735, "b": 6.958, "c": 7.304, "alpha": 79.25, "beta": 79.58, "gamma": 67.28}, "sites": [["C", "2i", 0.0086, 0.4115, 0.2722], ["C", "2i", 0.2505, 0.3175, 0.2279], ["C", "2i", 0.3114, 0.8389, 0.8711], ["C", "2i", 0.3854, 0.7856, 0.2094], ["C", "2i", 0.3864, 0.2564, 0.3676], ["C", "2i", 0.3905, 0.8238, 0.6831], ["C", "2i", 0.4574, 0.7741, 1.0026], ["H", "2i", 0.0378, 0.6238, 0.5774], ["H", "2i", 0.0665, 0.6574, 0.8048], ["H", "2i", 0.0909, 0.7807, 0.24], ["H", "2i", 0.1601, 0.3342, 0.8839], ["H", "2i", 0.1389, 0.9011, 0.9152], ["H", "2i", 0.2784, 0.8744, 0.5785], ["H", "2i", 0.3155, 0.2709, 0.5125], ["H", "2i", 0.4547, 0.6266, 0.2846], ["H", "2i", 0.4583, 0.8819, 0.2549], ["O", "2i", 0.0672, 0.3662, 0.7808], ["O", "2i", 0.16, 0.876, 0.2574], ["N", "2i", 0.3278, 0.3014, 0.0467]], "relaxed_in": "r²SCAN+rVV10", "starting_structure": "a measured one from the Crystallography Open Database"}, "ground_state": {"method": "r²SCAN+rVV10", "program": "dft", "energy_above_hull_meV_per_atom": 190, "magnetic_order": "none"}, "notes_on_the_results": {"notes": ["By Löwdin's projections, N's p orbital along the axis of Vzz holds 1.55 electrons, and the two across it 1.18 each on average. These counts move charge from anions to cations, so they compare only between sites with like neighbours, and to about 0.03 electron. In our tests such counts followed large changes of a gradient, but not always those of about 10%.", "Where the asymmetry is near 1, Vzz's sign and axis say little.", "The remaining notes are on the crystal's structure and ground state.", "Its volume ends 8% smaller than in the measured structure from which it began. The calculation leaves out thermal and zero-point expansion."]}, "run_times": {"this_property": ["r²SCAN+rVV10 single point with electric field gradients (38 atoms, 144 k-points): 13 s on 16 vCPUs (AMD EPYC).", "r²SCAN+rVV10 single point (38 atoms, 144 k-points): 27 s on 16 vCPUs (AMD EPYC).", "Together these used 11 vCPU-minutes."]}}